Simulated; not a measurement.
{"material": "WSi₂ on ZnSe(001)", "family": "semiconductors under one contact", "design": {"semiconductor": "ZnSe", "face": "(001)", "contact": "WSi2"}, "name": "WSi₂ on ZnSe(001)", "semiconductor": "ZnSe", "semiconductor_face": "(001)", "contact": "WSi2", "contact_structure": "MoSi₂ type", "contact_space_group": "I4/mmm", "spin": "none, so any magnetic order is left out", "terminating_element": null, "segregated_element": null, "method": "Periodic cells of alternating semiconductor and contact, each with two interfaces and its own orientation of the contact, which takes the strain. The learned potential PET-MAD chose each cell's endings and arrangement. Our DFT code then relaxed all but the semiconductor's middle in r²SCAN (PAW, 480 eV). A barrier joins r²SCAN's Fermi level to the bulk's HSE06 band edges through the electrostatic potential in that middle, with spin–orbit coupling in the valence edge. It and the interface energy are means of the cell's two interfaces. The interface energy is against the bulk semiconductor and the strained contact, whose strain energy is the learned potential's, at the chemical potentials given, and against the pure element for any added atoms. A relaxation has settled once its forces are under 0.12 eV/Å and the next step promises under 0.03 eV, or once they are under 0.35 eV/Å and two steps have gained under 0.03 eV.", "check_against_measurements": {"summary": "The calculated electron barriers were compared with 84 published values, for cleanly laid metals and a few silicides on 16 semiconductors, and their difference between two semiconductors under one contact was 0.42 eV off (root mean square), or 0.38 eV without two partly finished cases. Diamond, SiC, GaN and ZnO were then set aside, as their barriers had been 0.6 to 1.2 eV off in separate checks of changing the contact, and on the other eleven it was 0.30 eV off, against 0.58 eV for predicting none, with barriers that were 0.16 eV too low on average, and nearly 0.4 eV on ZnS, ZnTe and CdTe. The difference between two contacts on one III–V crystal was worse than predicting none, and so was that between two nitrides or other such compounds on Si or Ge. On Ge, counting a later comparison, six of the seven contacts that were calculated under 0.35 eV measure 0.49 to 0.60. The ordered alloys, InAs, GaSb, AlSb, AlP, BP, BAs, BeTe, CdSe, the polar faces of CdS, compound contacts on any of these but Si and Ge, hole barriers, interface energies and the effect of changing the face are unchecked.", "properties": {"electron barrier": {"bar": "missed, with an error in a change of 0.42 eV, against a bar of 0.40 and 1.50 for predicting no change, once two partly finished cases are counted", "least_change_taken_as_resolved": "0.45 eV"}}, "failed": {"a barrier's change between two contacts on one III–V crystal": "an error in a change of 0.22 eV, against a bar of 0.40 and 0.17 for predicting no change", "a barrier's change between two nitrides or other such compounds on Si or Ge": "an error in a change of 0.36 eV, against a bar of 0.40 and 0.26 for predicting no change"}}, "notes": ["every interface is clean and at 0 K; the search lets the outer 3 to 4 Å of each crystal mix, which for a reactive metal can take up most or all of the contact, as that may be only 11 Å thick", "the search is short and can miss the lowest arrangement, and the barriers have no image lowering or band bending", "the k-mesh is shifted to leave out the zone's centre, so states at a band's very edge aren't sampled; a negative barrier means that the Fermi level lies in the band, and its size is rough", "VASP supplied the band edges' small steps from the k-mesh to the true extrema, and the spin–orbit shift"], "caution": "Some of these results are doubtful; see the notes after them.", "electron_barrier_eV": 1.4, "hole_barrier_eV": 0.89, "hse06_band_gap_eV": 2.29, "interface_energy_J_per_m2": 2.31, "values_are": "means over the cells", "cells_without_a_result": 0, "barrier_standard_error_eV": 0.35, "barrier_standard_error_is": "from these cells' scatter", "chemical_potentials_against_the_elements_eV": {"Zn": -0.85, "Se": -0.85, "W": -0.47, "Si": -0.23}, "cells": [{"contact_face": "(001)", "contact_strains_percent": [-1.4, -1.4], "area_angstrom2": 80.3, "formula": "Se45Si63W32Zn39", "electron_barrier_eV": 1.75, "hole_barrier_eV": 0.54, "interface_energy_J_per_m2": 2.4, "rough_electron_barriers_at_the_semiconductors_upper_and_lower_faces_from_the_field_in_its_middle_eV": [1.92, 1.59], "k_mesh": [4, 4, 1], "largest_force_eV_per_angstrom": 0.076, "relaxation_settled": true, "thickest_mixed_layer_angstrom": 0.0, "contact_atoms": 95, "contact_atoms_over_3.6_angstrom_from_the_semiconductors": 78, "structure_from_the_learned_potential": {"lattice_angstrom": [[4.007, 8.015, 0.0], [-8.015, 4.007, 0.0], [1.074, 1.511, 41.208]], "species": ["Si", "Si", "Si", "Si", "Si", "Si", "Si", "Si", "W", "W", "W", "W", "W", "W", "W", "W", "Si", "Si", "Si", "Si", "Si", "Si", "Si", "Se", "Se", "Se", "Se", "Se", "Se", "Zn", "Zn", "Zn", "Zn", "Zn", "Se", "Se", "Se", "Se", "Se", "Zn", "Zn", "Zn", "Zn", "Zn", "Se", "Se", "Se", "Se", "Se", "Zn", "Zn", "Zn", "Zn", "Zn", "Se", "Se", "Se", "Se", "Se", "Zn", "Zn", "Zn", "Zn", "Zn", "Se", "Se", "Se", "Se", "Se", "Zn", "Zn", "Zn", "Zn", "Zn", "Se", "Se", "Se", "Se", "Se", "Zn", "Zn", "Zn", "Zn", "Zn", "Se", "Se", "Se", "Se", "Se", "Zn", "Zn", "Zn", "Zn", "Zn", "Se", "Se", "Se", "Se", "Se", "Zn", "Zn", "Zn", "Zn", "Se", "Se", "Se", "Se", "Si", "Si", "Si", "Si", "Si", "Si", "Si", "Si", "W", "W", "W", "W", "W", "W", "W", "W", "Si", "Si", "Si", "Si", "Si", "Si", "Si", "Si", "Si", "Si", "Si", "Si", "Si", "Si", "Si", "Si", "W", "W", "W", "W", "W", "W", "W", "W", "Si", "Si", "Si", "Si", "Si", "Si", "Si", "Si", "Si", "Si", "Si", "Si", "Si", "Si", "Si", "Si", "W", "W", "W", "W", "W", "W", "W", "W", "Si", "Si", "Si", "Si", "Si", "Si", "Si", "Si"], "cartesian_positions_angstrom": [[-3.05, 10.672, -16.145], [-5.013, 6.626, -16.144], [-0.981, 4.668, -16.138], [-4.023, 3.654, -16.13], [-0.013, 1.656, -16.124], [-2.008, 7.654, -16.117], [0.987, 8.696, -16.069], [2.009, 5.637, -16.028], [-0.023, 6.664, -14.908], [-3.988, 8.611, -14.902], [3.017, 7.693, -14.888], [1.006, 3.603, -14.893], [-1.069, 9.684, -14.871], [-3.001, 5.654, -14.874], [-6.032, 4.645, -14.846], [-2.002, 2.708, -14.837], [-3.136, 10.648, -13.545], [-5.018, 6.669, -13.547], [-4.063, 3.705, -13.518], [-0.894, 4.719, -13.524], [-0.029, 1.693, -13.476], [-1.939, 7.678, -13.456], [0.75, 9.273, -13.202], [1.502, 7.158, -12.866], [-3.673, 9.796, -11.362], [-4.372, 6.044, -11.371], [-3.871, 2.598, -11.332], [-0.585, 5.104, -11.249], [-0.179, 1.416, -11.143], [-2.132, 7.051, -11.054], [-1.674, 3.126, -10.281], [2.41, 6.131, -9.814], [-6.222, 6.067, -9.842], [-1.908, 10.226, -9.752], [-1.938, 8.029, -8.724], [1.989, 8.142, -8.632], [1.968, 4.09, -8.525], [-6.005, 4.127, -8.347], [-2.048, 4.302, -8.281], [-3.95, 7.991, -7.204], [0.05, 7.928, -7.199], [3.89, 7.998, -7.095], [-0.046, 4.037, -7.029], [-3.981, 3.962, -6.948], [-0.015, 9.922, -5.666], [-4.006, 6.059, -5.657], [-4.004, 9.977, -5.705], [0.0, 1.994, -5.662], [0.009, 6.04, -5.633], [2.004, 6.011, -4.25], [-2.004, 2.004, -4.25], [-2.004, 6.011, -4.25], [-2.004, 10.018, -4.25], [-6.011, 6.011, -4.25], [2.004, 8.014, -2.834], [-2.004, 4.007, -2.834], [-2.004, 8.014, -2.834], [-6.011, 4.007, -2.834], [-6.011, 8.014, -2.834], [-4.007, 8.014, -1.417], [0.0, 0.0, -1.417], [0.0, 4.007, -1.417], [0.0, 8.014, -1.417], [-4.007, 4.007, -1.417], [-4.007, 10.018, 0.0], [0.0, 2.004, 0.0], [0.0, 6.011, 0.0], [0.0, 10.018, 0.0], [-4.007, 6.011, 0.0], [-2.004, 6.011, 1.417], [-2.004, 10.018, 1.417], [-6.011, 6.011, 1.417], [2.004, 6.011, 1.417], [-2.004, 2.004, 1.417], [-2.004, 8.014, 2.834], [-6.011, 4.007, 2.834], [-6.011, 8.014, 2.834], [2.004, 8.014, 2.834], [-2.004, 4.007, 2.834], [0.0, 4.007, 4.25], [0.0, 8.014, 4.25], [-4.007, 4.007, 4.25], [-4.007, 8.014, 4.25], [0.0, 0.0, 4.25], [-0.008, 6.012, 5.642], [0.04, 10.02, 5.652], [-3.977, 6.007, 5.683], [-4.024, 10.013, 5.646], [-0.032, 2.011, 5.656], [-1.993, 9.896, 7.019], [-6.022, 6.127, 7.052], [1.985, 6.006, 7.112], [-1.954, 6.136, 7.139], [-1.993, 1.94, 7.164], [-6.083, 3.979, 8.332], [1.784, 7.975, 8.529], [1.806, 4.029, 8.525], [-1.937, 4.047, 8.548], [-1.864, 8.062, 8.581], [-4.054, 8.016, 9.488], [3.857, 7.892, 9.624], [-4.105, 4.163, 9.643], [-1.369, 3.395, 10.875], [0.426, 1.742, 11.065], [-3.676, 2.275, 11.179], [-3.778, 6.18, 11.202], [-4.282, 9.897, 11.27], [-1.003, 4.148, 13.18], [0.069, 1.21, 13.279], [-4.892, 6.122, 13.279], [-3.037, 10.168, 13.301], [-3.93, 3.13, 13.307], [2.201, 5.227, 13.308], [-2.052, 7.073, 13.317], [1.069, 8.253, 13.343], [0.069, 6.172, 14.56], [-5.95, 4.15, 14.593], [1.094, 3.184, 14.601], [-0.974, 9.156, 14.633], [3.064, 7.215, 14.671], [-3.942, 8.155, 14.678], [-1.933, 2.164, 14.678], [-2.949, 5.12, 14.684], [-0.909, 4.17, 15.853], [0.093, 1.186, 15.89], [-4.956, 6.146, 15.894], [2.057, 5.182, 15.883], [-1.928, 7.141, 15.886], [-2.949, 10.182, 15.899], [-3.969, 3.132, 15.9], [1.043, 8.171, 15.894], [0.062, 6.161, 17.188], [1.068, 3.169, 17.19], [-3.946, 8.165, 17.208], [-2.941, 5.148, 17.209], [-1.937, 2.167, 17.209], [3.069, 7.18, 17.208], [-5.951, 4.16, 17.199], [-0.951, 9.166, 17.198], [-1.939, 7.164, 18.52], [-0.934, 4.166, 18.524], [2.063, 5.169, 18.517], [-4.95, 6.164, 18.524], [-3.951, 3.156, 18.528], [1.06, 8.169, 18.52], [0.066, 1.164, 18.525], [-2.946, 10.176, 18.525], [0.064, 6.167, 19.812], [1.066, 3.163, 19.814], [-3.945, 8.169, 19.812], [-2.942, 5.162, 19.814], [-1.941, 2.16, 19.818], [3.067, 7.17, 19.819], [-5.95, 4.162, 19.816], [-0.941, 9.169, 19.814], [-1.941, 7.166, 21.151], [-0.939, 4.163, 21.153], [2.068, 5.165, 21.154], [-4.947, 6.165, 21.153], [-3.945, 3.16, 21.155], [1.067, 8.17, 21.155], [0.06, 1.158, 21.157], [-2.946, 10.172, 21.156], [-3.945, 8.164, 22.44], [-2.945, 5.165, 22.449], [0.063, 6.166, 22.436], [1.062, 3.164, 22.439], [-5.952, 4.164, 22.438], [-0.94, 9.172, 22.431], [-1.943, 2.167, 22.451], [3.069, 7.168, 22.452], [-1.929, 7.168, 23.768], [-0.938, 4.162, 23.773], [2.074, 5.169, 23.772], [-4.955, 6.162, 23.767], [-3.948, 3.154, 23.767], [1.078, 8.18, 23.768], [0.045, 1.159, 23.773], [-2.946, 10.167, 23.772]]}, "structure_relaxed_in_r2scan": {"lattice_angstrom": [[4.007, 8.015, 0.0], [-8.015, 4.007, 0.0], [1.08, 1.516, 41.213]], "species": ["Si", "Si", "Si", "Si", "Si", "Si", "Si", "Si", "W", "W", "W", "W", "W", "W", "W", "W", "Si", "Si", "Si", "Si", "Si", "Si", "Si", "Se", "Se", "Se", "Se", "Se", "Se", "Zn", "Zn", "Zn", "Zn", "Zn", "Se", "Se", "Se", "Se", "Se", "Zn", "Zn", "Zn", "Zn", "Zn", "Se", "Se", "Se", "Se", "Se", "Zn", "Zn", "Zn", "Zn", "Zn", "Se", "Se", "Se", "Se", "Se", "Zn", "Zn", "Zn", "Zn", "Zn", "Se", "Se", "Se", "Se", "Se", "Zn", "Zn", "Zn", "Zn", "Zn", "Se", "Se", "Se", "Se", "Se", "Zn", "Zn", "Zn", "Zn", "Zn", "Se", "Se", "Se", "Se", "Se", "Zn", "Zn", "Zn", "Zn", "Zn", "Se", "Se", "Se", "Se", "Se", "Zn", "Zn", "Zn", "Zn", "Se", "Se", "Se", "Se", "Si", "Si", "Si", "Si", "Si", "Si", "Si", "Si", "W", "W", "W", "W", "W", "W", "W", "W", "Si", "Si", "Si", "Si", "Si", "Si", "Si", "Si", "Si", "Si", "Si", "Si", "Si", "Si", "Si", "Si", "W", "W", "W", "W", "W", "W", "W", "W", "Si", "Si", "Si", "Si", "Si", "Si", "Si", "Si", "Si", "Si", "Si", "Si", "Si", "Si", "Si", "Si", "W", "W", "W", "W", "W", "W", "W", "W", "Si", "Si", "Si", "Si", "Si", "Si", "Si", "Si"], "cartesian_positions_angstrom": [[-3.076, 10.638, -16.158], [-5.01, 6.587, -16.165], [-0.937, 4.689, -16.151], [-4.049, 3.675, -16.157], [-0.042, 1.683, -16.149], [-1.991, 7.645, -16.145], [0.986, 8.711, -16.098], [2.033, 5.612, -16.064], [-0.003, 6.675, -14.918], [-3.974, 8.574, -14.938], [3.04, 7.724, -14.87], [1.011, 3.572, -14.9], [-1.071, 9.706, -14.878], [-2.989, 5.628, -14.88], [-6.066, 4.629, -14.841], [-2.041, 2.753, -14.824], [-3.203, 10.515, -13.499], [-5.014, 6.673, -13.525], [-4.128, 3.712, -13.498], [-0.764, 4.726, -13.488], [-0.126, 1.77, -13.449], [-1.863, 7.738, -13.427], [0.688, 9.339, -13.166], [1.497, 7.216, -12.861], [-3.708, 9.818, -11.322], [-4.361, 6.066, -11.412], [-3.877, 2.647, -11.31], [-0.562, 5.094, -11.25], [-0.184, 1.414, -11.176], [-2.097, 7.107, -11.077], [-1.659, 3.118, -10.271], [2.335, 6.111, -9.772], [-6.21, 6.057, -9.868], [-1.934, 10.201, -9.706], [-1.929, 8.005, -8.713], [1.985, 8.151, -8.634], [1.971, 4.063, -8.525], [-6.012, 4.137, -8.363], [-2.046, 4.292, -8.286], [-3.947, 7.984, -7.182], [0.058, 7.936, -7.18], [3.883, 8.0, -7.088], [-0.052, 4.021, -7.012], [-3.981, 3.961, -6.947], [-0.017, 9.924, -5.672], [-4.006, 6.053, -5.659], [-4.004, 9.982, -5.714], [-0.0, 1.987, -5.661], [0.013, 6.037, -5.644], [2.004, 6.011, -4.25], [-2.004, 2.004, -4.25], [-2.004, 6.011, -4.25], [-2.004, 10.018, -4.25], [-6.011, 6.011, -4.25], [2.004, 8.014, -2.834], [-2.004, 4.007, -2.834], [-2.004, 8.014, -2.834], [-6.011, 4.007, -2.834], [-6.011, 8.014, -2.834], [-4.007, 8.014, -1.417], [0.0, 0.0, -1.417], [0.0, 4.007, -1.417], [0.0, 8.014, -1.417], [-4.007, 4.007, -1.417], [-4.007, 10.018, 0.0], [0.0, 2.004, 0.0], [0.0, 6.011, 0.0], [0.0, 10.018, 0.0], [-4.007, 6.011, 0.0], [-2.004, 6.011, 1.417], [-2.004, 10.018, 1.417], [-6.011, 6.011, 1.417], [2.004, 6.011, 1.417], [-2.004, 2.004, 1.417], [-2.004, 8.014, 2.834], [-6.011, 4.007, 2.834], [-6.011, 8.014, 2.834], [2.004, 8.014, 2.834], [-2.004, 4.007, 2.834], [0.0, 4.007, 4.25], [0.0, 8.014, 4.25], [-4.007, 4.007, 4.25], [-4.007, 8.014, 4.25], [0.0, 0.0, 4.25], [-0.004, 6.012, 5.657], [0.028, 10.018, 5.653], [-3.977, 6.012, 5.692], [-4.033, 10.011, 5.658], [-0.022, 2.009, 5.658], [-2.0, 9.872, 7.012], [-6.02, 6.15, 7.041], [1.986, 6.02, 7.124], [-1.96, 6.162, 7.126], [-1.997, 1.913, 7.132], [-6.085, 3.977, 8.32], [1.771, 7.991, 8.556], [1.807, 4.03, 8.553], [-1.93, 4.022, 8.525], [-1.839, 8.062, 8.616], [-4.039, 8.034, 9.43], [3.862, 7.956, 9.589], [-4.09, 4.068, 9.585], [-1.33, 3.426, 10.832], [0.505, 1.784, 11.062], [-3.694, 2.206, 11.202], [-3.71, 6.141, 11.174], [-4.338, 9.955, 11.248], [-0.97, 4.192, 13.117], [0.182, 1.307, 13.265], [-4.779, 6.038, 13.269], [-3.106, 10.21, 13.286], [-3.972, 3.054, 13.321], [2.225, 5.365, 13.227], [-2.16, 6.856, 13.142], [0.984, 8.302, 13.322], [0.056, 6.183, 14.336], [-5.955, 4.148, 14.517], [1.138, 3.22, 14.639], [-1.001, 9.172, 14.698], [3.064, 7.257, 14.717], [-3.938, 8.15, 14.555], [-1.898, 2.155, 14.62], [-2.935, 5.049, 14.731], [-0.863, 4.17, 15.852], [0.124, 1.23, 15.898], [-4.93, 6.124, 15.893], [2.069, 5.241, 15.864], [-1.93, 7.112, 15.846], [-2.98, 10.205, 15.91], [-3.977, 3.088, 15.931], [1.015, 8.192, 15.883], [0.066, 6.17, 17.203], [1.09, 3.182, 17.202], [-3.938, 8.165, 17.201], [-2.926, 5.158, 17.228], [-1.925, 2.166, 17.211], [3.068, 7.188, 17.222], [-5.944, 4.163, 17.218], [-0.954, 9.16, 17.215], [-1.932, 7.168, 18.493], [-0.919, 4.173, 18.508], [2.07, 5.171, 18.498], [-4.94, 6.17, 18.51], [-3.943, 3.16, 18.522], [1.068, 8.167, 18.513], [0.077, 1.166, 18.519], [-2.942, 10.177, 18.516], [0.072, 6.172, 19.81], [1.073, 3.166, 19.81], [-3.939, 8.171, 19.803], [-2.934, 5.164, 19.807], [-1.933, 2.163, 19.808], [3.076, 7.176, 19.815], [-5.942, 4.166, 19.813], [-0.934, 9.174, 19.812], [-1.934, 7.172, 21.141], [-0.931, 4.172, 21.145], [2.078, 5.164, 21.144], [-4.942, 6.17, 21.145], [-3.94, 3.164, 21.149], [1.074, 8.172, 21.15], [0.07, 1.163, 21.151], [-2.937, 10.169, 21.149], [-3.938, 8.164, 22.428], [-2.937, 5.168, 22.437], [0.07, 6.167, 22.423], [1.069, 3.167, 22.439], [-5.943, 4.17, 22.432], [-0.928, 9.173, 22.424], [-1.932, 2.172, 22.452], [3.079, 7.168, 22.454], [-1.917, 7.168, 23.753], [-0.941, 4.179, 23.751], [2.081, 5.166, 23.755], [-4.957, 6.158, 23.754], [-3.941, 3.163, 23.746], [1.088, 8.186, 23.752], [0.057, 1.165, 23.754], [-2.931, 10.161, 23.758]]}}, {"contact_face": "(112)", "contact_strains_percent": [-0.8, -1.4], "area_angstrom2": 80.3, "formula": "Se46Si54W24Zn40", "electron_barrier_eV": 1.05, "hole_barrier_eV": 1.24, "interface_energy_J_per_m2": 2.21, "k_mesh": [4, 4, 1], "largest_force_eV_per_angstrom": 0.091, "relaxation_settled": true, "thickest_mixed_layer_angstrom": 0.1, "contact_atoms": 78, "contact_atoms_over_3.6_angstrom_from_the_semiconductors": 55, "structure_from_the_learned_potential": {"lattice_angstrom": [[4.007, 8.015, 0.0], [-8.015, 4.007, 0.0], [-3.015, 0.684, 38.69]], "species": ["W", "W", "W", "W", "Si", "Si", "Si", "Si", "Si", "Si", "Si", "Si", "W", "W", "W", "W", "Si", "Si", "Si", "Si", "Si", "Si", "Si", "Si", "Se", "Se", "Se", "Se", "Se", "Zn", "Zn", "Zn", "Zn", "Zn", "Se", "Se", "Se", "Se", "Se", "Zn", "Zn", "Zn", "Zn", "Zn", "Se", "Se", "Se", "Se", "Se", "Zn", "Zn", "Zn", "Zn", "Zn", "Se", "Se", "Se", "Se", "Se", "Zn", "Zn", "Zn", "Zn", "Zn", "Se", "Se", "Se", "Se", "Se", "Zn", "Zn", "Zn", "Zn", "Zn", "Se", "Se", "Se", "Se", "Se", "Zn", "Zn", "Zn", "Zn", "Zn", "Se", "Se", "Se", "Se", "Se", "Zn", "Zn", "Zn", "Zn", "Zn", "Se", "Se", "Se", "Se", "Se", "Zn", "Zn", "Zn", "Zn", "Zn", "Se", "Se", "Se", "Se", "Se", "Si", "Se", "Si", "Si", "Si", "Si", "Si", "W", "W", "W", "W", "Si", "Si", "Si", "Si", "Si", "Si", "Si", "Si", "W", "W", "W", "W", "Si", "Si", "Si", "Si", "Si", "Si", "Si", "Si", "W", "W", "W", "W", "Si", "Si", "Si", "Si", "Si", "Si", "Si", "Si", "W", "W", "W", "W", "Si", "Si", "Si", "Si", "Si", "Si", "Si", "Si"], "cartesian_positions_angstrom": [[-4.378, 9.228, -16.639], [-0.379, 7.239, -16.613], [-6.363, 5.222, -16.593], [-2.381, 3.235, -16.584], [-2.863, 7.203, -15.95], [1.146, 5.227, -15.955], [-0.879, 1.202, -15.937], [-4.9, 3.204, -15.937], [-3.398, 11.18, -15.212], [-5.412, 7.257, -15.207], [0.642, 9.243, -15.178], [-1.337, 5.308, -15.034], [0.134, 3.223, -14.704], [-1.895, 9.211, -14.678], [2.115, 7.226, -14.651], [-3.905, 5.17, -14.538], [-6.375, 5.221, -14.034], [-2.264, 3.23, -14.01], [-0.347, 7.388, -13.922], [-3.531, 7.552, -13.553], [-4.261, 9.755, -13.372], [0.795, 5.298, -13.374], [-4.509, 2.788, -13.323], [-0.607, 1.038, -13.295], [-3.827, 6.018, -11.751], [0.118, 6.178, -11.27], [-0.14, 2.234, -11.276], [-0.024, 10.026, -11.201], [-3.974, 10.447, -11.17], [-6.048, 5.947, -10.08], [-1.954, 5.894, -10.053], [-2.012, 9.956, -9.866], [2.063, 6.033, -9.844], [-2.015, 2.022, -9.799], [-5.968, 7.946, -8.582], [-5.982, 4.034, -8.527], [-2.019, 7.912, -8.552], [-2.02, 4.052, -8.46], [1.978, 8.029, -8.417], [0.041, 4.009, -7.118], [-4.0, 7.992, -7.107], [-7.988, 4.037, -7.081], [-4.026, 4.034, -7.057], [-0.047, 7.999, -7.063], [-0.013, 10.02, -5.671], [-4.01, 6.024, -5.647], [-4.001, 10.012, -5.696], [0.004, 2.024, -5.669], [0.005, 5.992, -5.668], [2.004, 6.011, -4.25], [-2.004, 2.004, -4.25], [-2.004, 6.011, -4.25], [-2.004, 10.018, -4.25], [-6.011, 6.011, -4.25], [2.004, 8.014, -2.834], [-2.004, 4.007, -2.834], [-2.004, 8.014, -2.834], [-6.011, 4.007, -2.834], [-6.011, 8.014, -2.834], [-4.007, 8.014, -1.417], [0.0, 0.0, -1.417], [0.0, 4.007, -1.417], [0.0, 8.014, -1.417], [-4.007, 4.007, -1.417], [-4.007, 10.018, 0.0], [0.0, 2.004, 0.0], [0.0, 6.011, 0.0], [0.0, 10.018, 0.0], [-4.007, 6.011, 0.0], [-2.004, 6.011, 1.417], [-2.004, 10.018, 1.417], [-6.011, 6.011, 1.417], [2.004, 6.011, 1.417], [-2.004, 2.004, 1.417], [-2.004, 8.014, 2.834], [-6.011, 4.007, 2.834], [-6.011, 8.014, 2.834], [2.004, 8.014, 2.834], [-2.004, 4.007, 2.834], [0.0, 4.007, 4.25], [0.0, 8.014, 4.25], [-4.007, 4.007, 4.25], [-4.007, 8.014, 4.25], [0.0, 0.0, 4.25], [0.022, 6.018, 5.66], [0.02, 10.018, 5.688], [-4.016, 6.008, 5.677], [-4.026, 10.008, 5.663], [-0.027, 2.007, 5.664], [-2.012, 9.996, 7.053], [-1.988, 5.968, 7.053], [-6.043, 6.075, 7.068], [2.007, 6.054, 7.109], [-1.994, 1.955, 7.139], [-6.142, 4.03, 8.407], [-1.911, 7.968, 8.448], [-1.903, 3.984, 8.513], [1.979, 4.07, 8.54], [2.03, 7.987, 8.642], [-4.054, 4.0, 9.64], [-3.894, 8.065, 9.791], [0.038, 0.092, 10.077], [-0.008, 7.761, 10.074], [0.054, 4.091, 10.101], [-4.504, 6.021, 10.891], [-3.958, 2.026, 11.015], [-3.658, 9.997, 11.357], [-0.38, 5.866, 11.638], [-0.12, 2.095, 11.735], [-1.544, 10.112, 12.679], [1.878, 7.908, 12.815], [-4.0, 5.827, 13.092], [-4.956, 9.693, 13.513], [-2.855, 3.776, 13.596], [-6.704, 5.811, 13.564], [-1.007, 7.937, 13.667], [0.629, 6.051, 14.214], [-1.38, 1.867, 14.27], [-5.324, 3.931, 14.378], [-3.394, 7.896, 14.411], [-5.954, 7.878, 14.702], [-1.859, 5.924, 14.866], [-3.808, 11.952, 14.873], [-3.837, 1.933, 14.917], [-0.376, 3.936, 15.371], [-2.368, 9.96, 15.55], [1.653, 7.94, 15.572], [-4.386, 5.971, 15.641], [-4.882, 9.956, 16.206], [-6.899, 5.944, 16.24], [-0.863, 7.95, 16.255], [-2.854, 3.928, 16.258], [-5.376, 3.931, 16.9], [-1.359, 1.941, 16.852], [-3.381, 7.954, 16.891], [0.628, 5.919, 16.811], [-1.871, 5.928, 17.517], [-5.894, 7.936, 17.482], [0.135, 9.934, 17.537], [-3.885, 11.932, 17.516], [1.628, 7.931, 18.188], [-2.377, 9.937, 18.198], [-0.373, 3.931, 18.171], [-4.383, 5.93, 18.207], [-2.869, 3.931, 18.844], [-6.887, 5.934, 18.827], [-0.871, 7.933, 18.843], [-4.886, 9.931, 18.813], [0.626, 5.917, 19.492], [-3.384, 7.927, 19.503], [-1.376, 1.912, 19.483], [-5.385, 3.92, 19.506], [-3.885, 11.934, 20.144], [0.13, 9.934, 20.156], [-5.89, 7.915, 20.14], [-1.886, 5.923, 20.144], [-0.372, 3.914, 20.799], [-4.379, 5.93, 20.844], [1.625, 7.92, 20.808], [-2.377, 9.937, 20.827], [-4.893, 9.92, 21.458], [-0.878, 7.918, 21.477], [-6.888, 5.908, 21.486], [-2.881, 3.918, 21.469]]}, "structure_relaxed_in_r2scan": {"lattice_angstrom": [[4.007, 8.015, 0.0], [-8.015, 4.007, 0.0], [-3.01, 0.724, 38.653]], "species": ["W", "W", "W", "W", "Si", "Si", "Si", "Si", "Si", "Si", "Si", "Si", "W", "W", "W", "W", "Si", "Si", "Si", "Si", "Si", "Si", "Si", "Si", "Se", "Se", "Se", "Se", "Se", "Zn", "Zn", "Zn", "Zn", "Zn", "Se", "Se", "Se", "Se", "Se", "Zn", "Zn", "Zn", "Zn", "Zn", "Se", "Se", "Se", "Se", "Se", "Zn", "Zn", "Zn", "Zn", "Zn", "Se", "Se", "Se", "Se", "Se", "Zn", "Zn", "Zn", "Zn", "Zn", "Se", "Se", "Se", "Se", "Se", "Zn", "Zn", "Zn", "Zn", "Zn", "Se", "Se", "Se", "Se", "Se", "Zn", "Zn", "Zn", "Zn", "Zn", "Se", "Se", "Se", "Se", "Se", "Zn", "Zn", "Zn", "Zn", "Zn", "Se", "Se", "Se", "Se", "Se", "Zn", "Zn", "Zn", "Zn", "Zn", "Se", "Se", "Se", "Se", "Se", "Si", "Se", "Si", "Si", "Si", "Si", "Si", "W", "W", "W", "W", "Si", "Si", "Si", "Si", "Si", "Si", "Si", "Si", "W", "W", "W", "W", "Si", "Si", "Si", "Si", "Si", "Si", "Si", "Si", "W", "W", "W", "W", "Si", "Si", "Si", "Si", "Si", "Si", "Si", "Si", "W", "W", "W", "W", "Si", "Si", "Si", "Si", "Si", "Si", "Si", "Si"], "cartesian_positions_angstrom": [[-4.383, 9.237, -16.571], [-0.385, 7.241, -16.579], [-6.369, 5.238, -16.554], [-2.391, 3.238, -16.551], [-2.875, 7.209, -15.91], [1.138, 5.227, -15.905], [-0.891, 1.202, -15.911], [-4.911, 3.226, -15.916], [-3.393, 11.216, -15.12], [-5.41, 7.268, -15.07], [0.642, 9.254, -15.11], [-1.351, 5.332, -14.942], [0.119, 3.215, -14.65], [-1.897, 9.217, -14.664], [2.096, 7.219, -14.646], [-3.9, 5.183, -14.528], [-6.366, 5.226, -13.999], [-2.286, 3.236, -14.0], [-0.369, 7.37, -13.893], [-3.451, 7.502, -13.511], [-4.304, 9.652, -13.422], [0.749, 5.327, -13.366], [-4.51, 2.779, -13.319], [-0.624, 0.995, -13.312], [-3.83, 6.026, -11.695], [0.132, 6.182, -11.242], [-0.122, 2.204, -11.314], [-0.053, 10.099, -11.175], [-4.0, 10.372, -11.214], [-6.019, 5.952, -10.084], [-1.947, 5.899, -10.043], [-2.055, 9.945, -9.881], [2.081, 6.03, -9.833], [-2.007, 2.042, -9.828], [-5.975, 7.941, -8.57], [-6.005, 4.031, -8.533], [-2.016, 7.916, -8.543], [-2.014, 4.05, -8.457], [1.986, 8.046, -8.433], [0.042, 4.011, -7.114], [-4.001, 7.988, -7.104], [-7.996, 4.044, -7.08], [-4.038, 4.026, -7.074], [-0.04, 8.005, -7.075], [-0.012, 10.022, -5.672], [-4.01, 6.016, -5.649], [-4.002, 10.014, -5.695], [0.004, 2.027, -5.661], [0.007, 5.999, -5.667], [2.004, 6.011, -4.25], [-2.004, 2.004, -4.25], [-2.004, 6.011, -4.25], [-2.004, 10.018, -4.25], [-6.011, 6.011, -4.25], [2.004, 8.014, -2.834], [-2.004, 4.007, -2.834], [-2.004, 8.014, -2.834], [-6.011, 4.007, -2.834], [-6.011, 8.014, -2.834], [-4.007, 8.014, -1.417], [0.0, 0.0, -1.417], [0.0, 4.007, -1.417], [0.0, 8.014, -1.417], [-4.007, 4.007, -1.417], [-4.007, 10.018, 0.0], [0.0, 2.004, 0.0], [0.0, 6.011, 0.0], [0.0, 10.018, 0.0], [-4.007, 6.011, 0.0], [-2.004, 6.011, 1.417], [-2.004, 10.018, 1.417], [-6.011, 6.011, 1.417], [2.004, 6.011, 1.417], [-2.004, 2.004, 1.417], [-2.004, 8.014, 2.834], [-6.011, 4.007, 2.834], [-6.011, 8.014, 2.834], [2.004, 8.014, 2.834], [-2.004, 4.007, 2.834], [0.0, 4.007, 4.25], [0.0, 8.014, 4.25], [-4.007, 4.007, 4.25], [-4.007, 8.014, 4.25], [0.0, 0.0, 4.25], [0.03, 6.013, 5.658], [0.025, 10.012, 5.692], [-4.03, 5.999, 5.683], [-4.02, 10.005, 5.658], [-0.02, 1.997, 5.66], [-2.013, 9.984, 7.054], [-1.99, 5.94, 7.041], [-6.055, 6.029, 7.093], [2.016, 6.03, 7.109], [-1.981, 1.918, 7.142], [-6.166, 3.984, 8.455], [-1.905, 7.948, 8.424], [-1.887, 3.956, 8.488], [1.992, 4.038, 8.532], [2.059, 7.949, 8.65], [-4.027, 3.941, 9.623], [-3.879, 7.975, 9.778], [0.022, -0.002, 10.182], [-0.004, 7.735, 10.037], [0.073, 4.109, 10.076], [-4.47, 5.948, 10.877], [-3.93, 1.977, 10.989], [-3.624, 9.8, 11.479], [-0.41, 5.879, 11.575], [-0.101, 2.101, 11.749], [-1.438, 10.132, 12.718], [1.955, 7.905, 12.785], [-4.012, 5.821, 13.089], [-4.977, 9.877, 13.591], [-2.805, 3.841, 13.617], [-6.71, 5.791, 13.551], [-0.997, 7.953, 13.69], [0.612, 6.08, 14.222], [-1.388, 1.918, 14.294], [-5.324, 3.96, 14.387], [-3.4, 7.944, 14.343], [-5.95, 7.927, 14.613], [-1.886, 5.918, 14.75], [-3.82, 11.979, 14.843], [-3.838, 1.95, 14.876], [-0.377, 3.968, 15.355], [-2.366, 9.967, 15.512], [1.637, 7.978, 15.567], [-4.39, 6.015, 15.613], [-4.895, 9.99, 16.176], [-6.89, 5.984, 16.192], [-0.864, 7.973, 16.242], [-2.884, 3.966, 16.242], [-5.386, 3.958, 16.89], [-1.369, 1.971, 16.844], [-3.392, 7.984, 16.852], [0.608, 5.945, 16.812], [-1.879, 5.961, 17.487], [-5.898, 7.965, 17.461], [0.122, 9.962, 17.512], [-3.888, 11.976, 17.496], [1.631, 7.961, 18.186], [-2.388, 9.973, 18.183], [-0.373, 3.964, 18.175], [-4.384, 5.969, 18.215], [-2.876, 3.965, 18.831], [-6.889, 5.969, 18.826], [-0.874, 7.972, 18.832], [-4.886, 9.976, 18.811], [0.626, 5.968, 19.504], [-3.382, 7.972, 19.503], [-1.382, 1.95, 19.486], [-5.389, 3.956, 19.499], [-3.883, 11.98, 20.125], [0.126, 9.975, 20.132], [-5.892, 7.964, 20.123], [-1.879, 5.961, 20.134], [-0.372, 3.96, 20.814], [-4.379, 5.974, 20.851], [1.625, 7.972, 20.829], [-2.376, 9.983, 20.834], [-4.888, 9.97, 21.466], [-0.88, 7.961, 21.474], [-6.89, 5.962, 21.478], [-2.883, 3.964, 21.471]]}}], "notes_on_the_results": {"notes": ["in cells 1 and 2 the two interfaces together are rich in the semiconductor's anions, as the search could choose among a face's endings and add atoms; a real contact with fewer to draw on could have another barrier", "the chemical potentials given are in the middle of the range that the two crystals allow; the search could add or remove atoms at those, as if from a reservoir, and the interface energy includes what that gained; had the two crystals been their only source, with pure elements left over, the same cells would give about 2.9 J/m², or less if those elements reacted in turn", "the calculated gap is 0.2 to 0.4 eV narrower than the measured one"]}, "run_times": ["structure search with the learned potential PET-MAD, 6 runs (129 to 194 atoms): 656 to 1,271 s each on 16 vCPUs (AMD EPYC).", "r²SCAN relaxation in our DFT code, 2 runs (164 to 179 atoms): 380 to 1,810 s each on 16 vCPUs (Intel Xeon).", "r²SCAN single point in our DFT code (179 atoms): 595 s on 60 vCPUs (AMD EPYC).", "r²SCAN single point in our DFT code (164 atoms): 164 s on 60 vCPUs (AMD EPYC)."]}